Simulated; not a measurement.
{"guest": "Ti", "face": "NiSi(010)", "about": "Ti in place of Si, from the face inwards. That bears on whether it gathers at the face of a growing film of NiSi, or is buried in it. The face was cut from the crystal with a = 5.16, b = 3.36, c = 5.60 Å, with Ni and Si outermost.", "method": "Plane-wave PAW DFT in VASP 6.6.1, with its usual datasets at 450 eV. rev-vdW-DF2 made the structures, from the proposals of the learned potential PET-MAD. RPBE, BEEF-vdW and r²SCAN+rVV10 are single points on those, with all lengths scaled to each one's own lattice. The face is an ideal one, in a small cell with no other defect, and energies are electronic unless they say otherwise. The slab is Ni28Si28, 10.0 Å thick with its lowest 16 atoms held, in a cell of 0.58 nm² by 23.6 Å. Its k-mesh is 3×3 for structures and 5×5 for energies, which are extrapolated from a Gaussian smearing of 0.2 eV, and have a dipole correction. The slab's runs have no spin, and each state was tested for a magnet from one start in rev-vdW-DF2. Against rev-vdW-DF2's, lengths are +1.0% in RPBE, +0.5% in BEEF-vdW, -0.8% in r²SCAN+rVV10. The guest is counted from solid Ti, and the atom that it replaces from solid Si, which needn't be in equilibrium with this compound.", "search": "One Si atom was replaced in each of 4 of its planes. At each site, PET-MAD relaxed 32 starts up to 1.5 Å off the site, and DFT the lowest one or two that stayed within 2.4 Å of it and left the other atoms on theirs. Any structure in which whole planes of the film had slid was set aside, even if lower, since these values are for the unfaulted film. The guest may be lower between the atoms, on top of the face, or where a neighbour has filled the site, none of which is sought here, and nor is any barrier.", "known_errors": ["Our check against measurements, mostly quoted ones, had only lone atoms in pure metals, with no halogen and only two on a lattice site. It added the interstitials' zero-point energies. For the deepest H's energy against the enthalpy of solution in the bulk, in 14 cases (H), rev-vdW-DF2 was off by a mean 0.11 eV (24% of their mean size), and by 21% in the changes between them, which met our mark. The first figure is 42% in RPBE, 52% in BEEF-vdW and 23% in r²SCAN+rVV10. For the face's state against the deepest, beside the enthalpy of segregation, in 15 cases (C, S, Si and H), rev-vdW-DF2 was off by a mean 0.29 eV (23% of their mean size), and by 56% in the changes between them, which missed our mark. The first figure is 25% in RPBE, 25% in BEEF-vdW and 30% in r²SCAN+rVV10. Those on a lattice site were off by 0.70 eV (50%) and 0.75 eV (79%), against measurements that we had marked beforehand as weak.", "In random samples, the differences between a case's states and tops moved by a mean 0.01 eV (1% of their mean size) and at most 0.10 eV, in 174 cases, with two more k-points each way in rev-vdW-DF2. Lone atoms' formation energies then moved by a mean 0.01 eV (1% of their mean size) and at most 0.14 eV, in 171 cases. The Bader charges' grid wasn't tested.", "Our DFT code, a second code with its own datasets, differed on the energies between states and tops by a mean 0.02 eV (1% of their mean size) and at most 0.14 eV, in 122 cases, and in r²SCAN+rVV10 by a mean 0.02 eV (1% of their mean size) and at most 0.15 eV, in 122 cases. It didn't repeat the formation energies.", "On lattice sites, a larger slab moved those differences in rev-vdW-DF2 by a mean 0.11 eV (13% of their mean size) and at most 0.53 eV, in 18 cases, and the formation energies by a mean 0.09 eV (5% of their mean size) and at most 0.59 eV, in 20 cases.", "Between the atoms, a larger slab moved those differences in rev-vdW-DF2 by a mean 0.08 eV (4% of their mean size) and at most 0.37 eV, in 9 cases, and the formation energies by a mean 0.05 eV (4% of their mean size) and at most 0.20 eV, in 9 cases.", "With three times the starts, on the same potential, 1 of 119 states and 1 of 15 tops were new or over 0.05 eV lower."], "sites": [{"site_under_the_outermost_atoms_Å": 0.0, "the_guest_lies": "in the site", "formation_energy_eV": {"rev-vdW-DF2": 0.21, "RPBE": 0.18, "BEEF-vdW": 0.15, "r²SCAN+rVV10": 0.1, "range": "0.11 eV, 69% of their mean size", "signs": "agree"}, "energy_over_that_at_5.0_Å_eV": {"rev-vdW-DF2": -0.53, "RPBE": -0.55, "BEEF-vdW": -0.58, "r²SCAN+rVV10": -0.63, "range": "0.10 eV, 17% of their mean size", "signs": "agree"}, "in_rev-vdW-DF2": {"move_off_the_site_Å": 0.42, "height_over_the_clean_face's_outermost_atoms_Å": 0.18, "nearest_neighbours_Å": {"Ni": [2.37, 2.55, 2.55, 2.6], "Si": [2.74, 2.87]}, "bader_charge_e": 1.19, "largest_move_of_a_film_atom_Å": 0.16, "it_and_its_neighbours_Å": "Ti 0.00 0.00 0.18; Ni 1.30 -0.08 -1.80; Ni -0.99 -1.47 -1.65; Ni -1.31 2.18 -0.07; Ni -2.58 -0.16 -0.11; Si 0.24 2.04 -1.63; Si 2.80 0.64 0.07"}}, {"site_under_the_outermost_atoms_Å": 1.6, "the_guest_lies": "in the site", "formation_energy_eV": {"rev-vdW-DF2": 0.35, "RPBE": 0.33, "BEEF-vdW": 0.28, "r²SCAN+rVV10": 0.34, "range": "0.07 eV, 22% of their mean size", "signs": "agree"}, "energy_over_that_at_5.0_Å_eV": {"rev-vdW-DF2": -0.39, "RPBE": -0.4, "BEEF-vdW": -0.44, "r²SCAN+rVV10": -0.4, "range": "0.05 eV, 12% of their mean size", "signs": "agree"}, "in_rev-vdW-DF2": {"move_off_the_site_Å": 0.36, "height_over_the_clean_face's_outermost_atoms_Å": -1.5, "nearest_neighbours_Å": {"Ni": [2.34, 2.35, 2.44, 2.51, 2.54, 2.65], "Si": [2.7, 2.84]}, "bader_charge_e": 1.28, "largest_move_of_a_film_atom_Å": 0.38, "it_and_its_neighbours_Å": "Ti 0.00 0.00 -1.50; Ni -0.01 -1.62 0.19; Ni 1.27 1.16 0.11; Ni 0.02 -1.43 -3.48; Ni -0.17 2.50 -1.64; Ni 1.28 1.06 -3.41; Ni -2.46 0.99 -1.56; Si -2.13 -0.62 0.05; Si -2.17 -0.51 -3.27"}}, {"site_under_the_outermost_atoms_Å": 3.3, "the_guest_lies": "in the site", "formation_energy_eV": {"rev-vdW-DF2": 0.47, "RPBE": 0.44, "BEEF-vdW": 0.43, "r²SCAN+rVV10": 0.43, "range": "0.04 eV, 9% of their mean size", "signs": "agree"}, "energy_over_that_at_5.0_Å_eV": {"rev-vdW-DF2": -0.28, "RPBE": -0.29, "BEEF-vdW": -0.3, "r²SCAN+rVV10": -0.31, "range": "0.03 eV, 10% of their mean size", "signs": "agree"}, "in_rev-vdW-DF2": {"move_off_the_site_Å": 0.38, "height_over_the_clean_face's_outermost_atoms_Å": -3.18, "nearest_neighbours_Å": {"Ni": [2.4, 2.44, 2.45, 2.53, 2.53, 2.66], "Si": [2.75, 2.83, 2.91]}, "bader_charge_e": 1.3, "largest_move_of_a_film_atom_Å": 0.45, "it_and_its_neighbours_Å": "Ti 0.00 0.00 -3.18; Ni 1.39 0.10 -5.13; Ni 1.57 0.21 -1.31; Ni -1.08 -1.46 -1.53; Ni -2.53 -0.05 -3.32; Ni -1.00 -1.38 -5.05; Ni -1.25 2.34 -3.27; Si 0.33 2.22 -1.58; Si 0.29 2.18 -4.95; Si 1.25 -2.04 -1.53"}}, {"site_under_the_outermost_atoms_Å": 5.0, "the_guest_lies": "in the site", "formation_energy_eV": {"rev-vdW-DF2": 0.74, "RPBE": 0.73, "BEEF-vdW": 0.73, "r²SCAN+rVV10": 0.74, "range": "0.01 eV, 1% of their mean size", "signs": "agree"}, "in_rev-vdW-DF2": {"move_off_the_site_Å": 0.27, "height_over_the_clean_face's_outermost_atoms_Å": -4.88, "nearest_neighbours_Å": {"Ni": [2.35, 2.37, 2.47, 2.49, 2.5, 2.55], "Si": [2.73, 2.77]}, "bader_charge_e": 1.29, "largest_move_of_a_film_atom_Å": 0.33, "it_and_its_neighbours_Å": "Ti 0.00 0.00 -4.88; Ni 0.15 -1.42 -6.74; Ni 0.12 -1.47 -3.02; Ni 1.42 1.07 -3.17; Ni -0.06 2.49 -4.94; Ni 1.40 1.04 -6.67; Ni -2.34 1.02 -4.94; Si -2.08 -0.51 -3.19; Si -2.07 -0.52 -6.65"}}], "run_times": ["rev-vdW-DF2 single points on a crystal at several volumes in VASP, 3 runs (2 to 8 atoms): 395 to 1,259 s each on 16 vCPUs (AMD EPYC).", "RPBE single points on a crystal at several volumes in VASP, 3 runs (2 to 8 atoms): 23 to 200 s each on 16 vCPUs (AMD EPYC).", "BEEF-vdW single points on a crystal at several volumes in VASP, 3 runs (2 to 8 atoms): 395 to 592 s each on 16 vCPUs (AMD EPYC).", "r²SCAN+rVV10 single points on a crystal at several volumes in VASP, 3 runs (2 to 8 atoms): 160 to 719 s each on 16 vCPUs (AMD EPYC).", "a search with the learned potential PET-MAD, 5 runs (56 atoms): 34 to 50 s each on 16 vCPUs (AMD EPYC, Intel Xeon).", "rev-vdW-DF2 relaxation of a slab in VASP, with the learned potential PET-MAD choosing the steps, 7 runs (56 atoms): 355 to 845 s each on 16 vCPUs (AMD EPYC, Intel Xeon).", "rev-vdW-DF2 single point on a slab in VASP, with Bader's charges by critic2, 5 runs (56 atoms): 396 to 972 s each on 16 vCPUs (AMD EPYC, Intel Xeon).", "RPBE, BEEF-vdW and r²SCAN+rVV10 single points on a slab in VASP, 5 runs (56 atoms): 1,999 to 3,113 s each on 16 vCPUs (AMD EPYC, Intel Xeon).", "rev-vdW-DF2 test for spin in VASP, 5 runs (56 atoms): 849 to 4,789 s each on 16 vCPUs (AMD EPYC, Intel Xeon)."]}